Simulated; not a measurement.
{"material": "amorphous Ta₀.₉In₀.₁O₂.₄ on GaN", "family": "amorphous insulators on GaN and silicon carbide", "design": {"channel": "GaN", "host": "Ta", "guest": "In", "share": 0.1, "nitrogen": 0}, "what": "one cell of amorphous Ta₀.₉In₀.₁O₂.₄", "formula": "In3Ta27O72", "method": "Quenched from the melt with the learned potential PET-MAD, which also gave the vibrations, and relaxed with its cell in r²SCAN (our DFT code). The gap with vibrations is from one snapshot, so its difference from the gap at rest is noisy. A gap is at Γ. It passes over one filled level for every 20 anions, and up to as many empty ones that are spread over fewer than ten atoms. The optical permittivity is from r²SCAN in VASP.", "check_against_measurements": {"summary": "Barriers for holes were compared with 18 photoemission values from three groups, mostly of simple oxides on GaN. A change of insulator within one group's values was 0.63 eV off, against 1.03 eV for predicting no change, but among the metal oxides alone it was hardly better than predicting no change. Barriers for electrons failed the same check (1.6 eV off, no better than no change), and oxynitrides, the interface's own dipole and the other properties are unchecked.", "properties": {"barrier for holes": {"bar": "missed, with an error in a change of 0.63 eV, where 0.5 was allowed and predicting no change gives 1.03", "least_change_taken_as_resolved": "0.65 eV"}}, "failed": {"barrier for electrons": "an error in a change of 1.63 eV, against a bar of 0.50 and 1.60 for predicting no change"}}, "known_limit": "Against 12 measured cases on GaN and SiC, ten of this method's conduction edges were within about 0.8 eV, as often high as low. MgO's was about 3 eV too low, and that of an oxide of Al and Ti 1.5 eV too high. So a change in the barrier for electrons between insulators was no better than predicting none.", "caveats": ["By our own rule, a cell is partly crystallised if its cations' strongest Bragg peak is over half a perfect crystal's. Glassy ones have 0.15 to 0.4 of it, and some lie between.", "The hybrid's gaps of these glasses can miss those of real films by about 2 eV either way. Silica's is 9.9 eV against a measured 8.9 (Afanas'ev and Stesmans, 2000), and MgO's barriers on GaN are 2.3 eV for holes and 0.1 for electrons, against a measured 1.2 and 2.8 (Supardan and colleagues, 2019)."], "quench_ps": 13.8, "partly_crystallised": false, "density_g_cm3": 7.088, "optical_permittivity_zz": 4.108, "gap_ev": {"r2scan": 3.757, "hse06": 4.806, "dielectric_dependent_pbe0": 5.508, "dielectric_dependent_pbe0_with_vibrations": 4.972}, "cations": {"In": {"anions_around": 5.333, "median_bond_angstrom": 2.176}, "Ta": {"anions_around": 5.519, "median_bond_angstrom": 1.946}}, "largest_force_left_ev_angstrom": 0.033, "structure_from_learned_potential": {"lattice_angstrom": [[11.475, 0.0, 0.0], [0.0, 11.475, 0.0], [0.0, 0.0, 11.475]], "sites_fractional": [["O", 0.2626, 0.7928, 0.8026], ["Ta", 0.3472, 0.1297, 0.5039], ["Ta", 0.8176, 0.114, 0.4414], ["O", 0.196, 0.7426, 0.5528], ["Ta", 0.245, 0.4119, 0.6623], ["O", 0.3135, 0.286, 0.559], ["O", 0.8118, 0.217, 0.0391], ["Ta", 0.5479, 0.1688, 0.2903], ["O", 0.4969, 0.9963, 0.9915], ["O", 0.2648, 0.0641, 0.6247], ["Ta", 0.1401, 0.0865, 0.9749], ["O", 0.5221, 0.0209, 0.3443], ["O", 0.8505, 0.2604, 0.5359], ["O", 0.0222, 0.7819, 0.0403], ["O", 0.4764, 0.5049, 0.9023], ["Ta", 0.14, 0.7991, 0.4035], ["O", 0.0998, 0.2541, 0.9856], ["O", 0.926, 0.5818, 0.161], ["Ta", 0.4276, 0.8792, 0.4013], ["O", 0.7026, 0.1921, 0.3586], ["O", 0.3157, 0.7717, 0.3368], ["Ta", 0.7196, 0.8216, 0.3102], ["O", 0.8382, 0.8013, 0.1985], ["O", 0.9075, 0.4153, 0.9609], ["O", 0.3057, 0.0103, 0.3872], ["O", 0.5587, 0.9366, 0.7438], ["O", 0.6978, 0.5061, 0.0244], ["O", 0.6663, 0.5941, 0.8175], ["O", 0.5487, 0.5339, 0.4403], ["O", 0.7485, 0.9701, 0.9739], ["Ta", 0.8819, 0.7048, 0.0665], ["O", 0.1353, 0.0706, 0.811], ["Ta", 0.5098, 0.349, 0.8207], ["O", 0.3005, 0.1468, 0.9662], ["O", 0.931, 0.5242, 0.4056], ["O", 0.5159, 0.7687, 0.9233], ["O", 0.6184, 0.8807, 0.1741], ["Ta", 0.1228, 0.7083, 0.7016], ["O", 0.2962, 0.485, 0.5155], ["Ta", 0.8807, 0.6449, 0.5059], ["O", 0.605, 0.1633, 0.1354], ["O", 0.4988, 0.1111, 0.5582], ["O", 0.1357, 0.6439, 0.2965], ["O", 0.4424, 0.2641, 0.3823], ["O", 0.9885, 0.7511, 0.4273], ["Ta", 0.5689, 0.5338, 0.271], ["Ta", 0.7955, 0.4956, 0.859], ["O", 0.547, 0.4176, 0.6685], ["O", 0.7238, 0.1085, 0.8006], ["Ta", 0.0338, 0.5082, 0.2745], ["Ta", 0.5888, 0.556, 0.5964], ["O", 0.4983, 0.2913, 0.9867], ["Ta", 0.6093, 0.0758, 0.6881], ["O", 0.6764, 0.361, 0.8609], ["O", 0.3958, 0.1511, 0.1933], ["Ta", 0.1284, 0.07, 0.3174], ["O", 0.2089, 0.5608, 0.7098], ["O", 0.8749, 0.63, 0.9153], ["Ta", 0.3013, 0.3713, 0.3964], ["O", 0.2717, 0.6948, 0.053], ["O", 0.9675, 0.3577, 0.2107], ["O", 0.7513, 0.5698, 0.5857], ["O", 0.0947, 0.3424, 0.6564], ["O", 0.1321, 0.1085, 0.1639], ["Ta", 0.4417, 0.1429, 0.0408], ["Ta", 0.6197, 0.8826, 0.0155], ["O", 0.9727, 0.1079, 0.3668], ["O", 0.9195, 0.2098, 0.8134], ["In", 0.3011, 0.6249, 0.2104], ["O", 0.7319, 0.058, 0.5724], ["Ta", 0.0254, 0.3737, 0.0604], ["Ta", 0.575, 0.6131, 0.9678], ["O", 0.7714, 0.7557, 0.4571], ["In", 0.4306, 0.8117, 0.7403], ["Ta", 0.8375, 0.1099, 0.9256], ["Ta", 0.9397, 0.2828, 0.6709], ["O", 0.1295, 0.4863, 0.1147], ["O", 0.9921, 0.1162, 0.6177], ["O", 0.7098, 0.7343, 0.019], ["O", 0.3795, 0.4804, 0.2894], ["Ta", 0.1064, 0.0105, 0.654], ["O", 0.3401, 0.3628, 0.7823], ["O", 0.0895, 0.6748, 0.8605], ["Ta", 0.1746, 0.777, 0.96], ["O", 0.9785, 0.6498, 0.6377], ["O", 0.5598, 0.7911, 0.3702], ["O", 0.8702, 0.4257, 0.7259], ["O", 0.4131, 0.8719, 0.5565], ["In", 0.6728, 0.3274, 0.0632], ["O", 0.2202, 0.2033, 0.3881], ["O", 0.1246, 0.9073, 0.2777], ["O", 0.4992, 0.6708, 0.6559], ["O", 0.1138, 0.9503, 0.4911], ["O", 0.7741, 0.9682, 0.3618], ["O", 0.4966, 0.6066, 0.1337], ["O", 0.0539, 0.8664, 0.7089], ["O", 0.1533, 0.4123, 0.3419], ["O", 0.6129, 0.3842, 0.2289], ["O", 0.2019, 0.9338, 0.0013], ["O", 0.9763, 0.0399, 0.9745], ["O", 0.5152, 0.1934, 0.769], ["O", 0.6928, 0.6318, 0.2711]]}, "structure_after_r2scan": {"lattice_angstrom": [[11.468, -0.214, -0.047], [-0.214, 11.706, -0.082], [-0.047, -0.082, 11.142]], "sites_fractional": [["O", 0.2665, 0.7871, 0.7992], ["Ta", 0.3473, 0.1344, 0.5004], ["Ta", 0.8315, 0.1123, 0.4507], ["O", 0.1982, 0.7473, 0.5402], ["Ta", 0.243, 0.4131, 0.6601], ["O", 0.31, 0.2882, 0.5552], ["O", 0.8356, 0.2226, 0.0552], ["Ta", 0.5596, 0.1721, 0.2905], ["O", 0.5008, 0.9945, 0.9909], ["O", 0.2527, 0.0695, 0.6148], ["Ta", 0.1398, 0.0875, 0.967], ["O", 0.5288, 0.027, 0.3478], ["O", 0.8578, 0.2702, 0.526], ["O", 0.0218, 0.7781, 0.0507], ["O", 0.4734, 0.5063, 0.9049], ["Ta", 0.1414, 0.7936, 0.3849], ["O", 0.0885, 0.2474, 0.9809], ["O", 0.9201, 0.589, 0.1745], ["Ta", 0.4332, 0.8875, 0.403], ["O", 0.7138, 0.1843, 0.3602], ["O", 0.3242, 0.7794, 0.3284], ["Ta", 0.7218, 0.8209, 0.3243], ["O", 0.834, 0.8077, 0.2018], ["O", 0.8851, 0.4145, 0.9684], ["O", 0.3086, 0.0128, 0.3827], ["O", 0.5667, 0.9376, 0.7459], ["O", 0.6949, 0.5174, 0.0253], ["O", 0.662, 0.589, 0.8027], ["O", 0.5568, 0.5289, 0.4503], ["O", 0.7499, 0.9718, 0.9895], ["Ta", 0.8777, 0.7046, 0.0745], ["O", 0.1227, 0.0806, 0.7975], ["Ta", 0.4984, 0.3486, 0.8283], ["O", 0.3016, 0.1454, 0.9612], ["O", 0.9409, 0.5163, 0.4101], ["O", 0.514, 0.7658, 0.9228], ["O", 0.6124, 0.8735, 0.1821], ["Ta", 0.1349, 0.7115, 0.6957], ["O", 0.3017, 0.483, 0.5121], ["Ta", 0.8855, 0.6394, 0.503], ["O", 0.6144, 0.171, 0.1282], ["O", 0.4941, 0.1182, 0.5698], ["O", 0.1489, 0.6371, 0.2876], ["O", 0.449, 0.2632, 0.3787], ["O", 0.9912, 0.7398, 0.405], ["Ta", 0.5745, 0.5292, 0.2803], ["Ta", 0.7924, 0.4989, 0.8534], ["O", 0.5401, 0.416, 0.6736], ["O", 0.7028, 0.1215, 0.8335], ["Ta", 0.0347, 0.5018, 0.2683], ["Ta", 0.5936, 0.5574, 0.6165], ["O", 0.4938, 0.3016, 0.9988], ["Ta", 0.6054, 0.0822, 0.7003], ["O", 0.6718, 0.3644, 0.8652], ["O", 0.4057, 0.1402, 0.1877], ["Ta", 0.1318, 0.0621, 0.3121], ["O", 0.2014, 0.5599, 0.7029], ["O", 0.8735, 0.6286, 0.9155], ["Ta", 0.3055, 0.3694, 0.3898], ["O", 0.2702, 0.6962, 0.0536], ["O", 0.9529, 0.3553, 0.2262], ["O", 0.7563, 0.5662, 0.5857], ["O", 0.0953, 0.3348, 0.6543], ["O", 0.1323, 0.1021, 0.1541], ["Ta", 0.4485, 0.1423, 0.0318], ["Ta", 0.6179, 0.882, 0.0199], ["O", 0.9768, 0.1032, 0.3568], ["O", 0.9088, 0.199, 0.808], ["In", 0.3185, 0.6292, 0.2121], ["O", 0.73, 0.0776, 0.5892], ["Ta", 0.995, 0.3472, 0.0626], ["Ta", 0.5719, 0.6157, 0.9731], ["O", 0.7831, 0.7584, 0.4681], ["In", 0.436, 0.8124, 0.7397], ["Ta", 0.8374, 0.1086, 0.9373], ["Ta", 0.9378, 0.2826, 0.6702], ["O", 0.098, 0.4699, 0.1007], ["O", 0.9684, 0.1032, 0.5981], ["O", 0.7093, 0.7382, 0.0132], ["O", 0.3908, 0.4794, 0.2859], ["Ta", 0.0942, 0.011, 0.6404], ["O", 0.3316, 0.3653, 0.7873], ["O", 0.0826, 0.6831, 0.8558], ["Ta", 0.1699, 0.7768, 0.9644], ["O", 0.9834, 0.6528, 0.6345], ["O", 0.5641, 0.799, 0.3908], ["O", 0.8759, 0.4212, 0.728], ["O", 0.408, 0.8813, 0.5611], ["In", 0.6844, 0.3336, 0.0608], ["O", 0.2238, 0.2006, 0.3763], ["O", 0.1329, 0.9027, 0.26], ["O", 0.4969, 0.6714, 0.6541], ["O", 0.1083, 0.948, 0.4749], ["O", 0.7765, 0.967, 0.3813], ["O", 0.5007, 0.6108, 0.1389], ["O", 0.0623, 0.8667, 0.6991], ["O", 0.1624, 0.4114, 0.3293], ["O", 0.6267, 0.3877, 0.2339], ["O", 0.1963, 0.9351, 0.9836], ["O", 0.974, 0.0329, 0.9677], ["O", 0.5009, 0.1918, 0.7875], ["O", 0.6923, 0.6387, 0.2815]]}, "run_times": ["r²SCAN and HSE06 on the channel's crystal in our DFT code (4 atoms): 11 s on 16 vCPUs (Intel Xeon).", "melt, quench and vibrations of the glass with PET-MAD, 6 runs (102 atoms): 977 to 1,163 s each on 4 vCPUs (Intel Xeon).", "r²SCAN relaxation of the glass in our DFT code, 6 runs (102 atoms): 359 to 1,834 s each on 16 vCPUs (Intel Xeon).", "levels of the glass in our DFT code, once with HSE06 and twice with dielectric-dependent PBE0, 6 runs (102 atoms): 379 to 1,268 s each on 16 vCPUs (Intel Xeon).", "melt and quench of the insulator on the channel with PET-MAD, 10 runs (279 atoms): 822 to 1,448 s each on 16 vCPUs (AMD EPYC, Intel Xeon).", "r²SCAN relaxation of the stack in our DFT code, 10 runs (369 atoms): 423 to 1,060 s each on 16 vCPUs (Intel Xeon)."]}